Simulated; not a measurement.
{"formula": "Sr6TaO8", "space_group": "Fm-3m", "property": "vacancy", "of": {"defect": "Sr vacancy", "charge": 0}, "method": {"name": "r²SCAN supercell, relaxed in a fixed cell", "program": "dft", "known_error": "In 25 pure metals the vacancy's energy was 0.3 eV from the measured one on average and up to 1.1 eV off; no alloy or metallic compound was checked, and of magnetic compounds only two oxides, whose O vacancies were 0.3 and 0.9 eV too high."}, "notes": ["It is in a ferromagnetic supercell of 60 atoms that repeats every 10.2 Å.", "In the compound the chemical potential of Sr is at most its element's, and wherever it is lower, the vacancy costs less by as much.", "The values leave out spin–orbit coupling.", "The remaining notes are on the crystal's structure and ground state.", "Without a U, r²SCAN can turn an insulating oxide or halide with moments into a metal.", "r²SCAN can give a metal moments that are too large, or that the real one lacks, and can choose the wrong order."], "caution": "The crystal's structure or ground state is in some doubt; see the notes after the results.", "structure": {"cell": {"a": 10.187}, "sites": [["Sr", "24d", 0, 0.25, 0.25], ["Ta", "4a", 0, 0, 0], ["O", "8c", 0.25, 0.25, 0.25], ["O", "24e", 0.1972, 0, 0]], "relaxed_in": "r²SCAN", "starting_structure": "a calculated one from the Alexandria database"}, "values": {"formation_energy_with_its_atom_put_in_its_element_eV": 0.11, "the_same_with_no_atom_moved_eV": 1.93, "element_as": "fcc Sr (space group Fm-3m, ferromagnetic in r²SCAN, unlike the real metal; the moments lower that metal by about 8 meV per Sr atom)", "change_of_net_moment_muB": -1.9}, "ground_state": {"method": "r²SCAN", "program": "dft", "energy_above_hull_meV_per_atom": 63, "magnetic_order": "ferromagnetic", "kind_of_order_is_decided_in_this_method": false}, "notes_on_the_results": {"notes": ["Relaxing moves the nearest atoms: 6 O by 0.17 Å outwards on average.", "A learned potential (PET-OMat) gave DFT its first guess, and found no other low minimum by pushing the atoms around this vacancy.", "The remaining notes are on the crystal's structure and ground state.", "The magnetic order is undecided, since a rougher run with opposed spins, which are slight within the atomic spheres, ended near or below parallel spins and wasn't followed up.", "The ground state's Fermi level lies about 1.1 eV above a gap of about 3.3 eV, with 1 electron between them for every 15 atoms."]}, "run_times": {"this_property": ["The learned potential PET-OMat, relaxations of a supercell with a vacancy (59 atoms, 1 defect position): 23 s on 16 vCPUs (Intel Xeon).", "r²SCAN relaxation in a fixed cell, 2 runs (3×3×3 k-mesh, spin-polarised): 63 s (60 atoms, 6 steps) and 1.7 min (59 atoms, 8 steps) on 16 vCPUs (AMD EPYC).", "r²SCAN single point, 3 runs (spin-polarised): from 12 s (15 atoms, 8×8×8 k-mesh) to 2.0 min (59 atoms, 128 k-points) on 16 vCPUs (AMD EPYC), summing to 2.9 min.", "r²SCAN single point (15 atoms, 108 k-points, spin-polarised): 11 s on 4 vCPUs (AMD EPYC).", "Together these used 98 vCPU-minutes.", "Its runs, timed or not, include those on the perfect crystal, but not any shared ones behind its element's energy."]}}